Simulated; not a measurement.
{"formula": "TlYZnSe3", "space_group": "Cmcm", "property": "refractive index and optical absorption", "method": {"name": "r²SCAN+rVV10 by independent particles, moved to HSE06's gap, without excitons, local fields, phonons or spin–orbit coupling", "program": "dft", "known_error": "In our tests on 54 crystals with direct gaps over 1.2 eV, it missed the refractive index measured below the gap by 3% on average, while Abbe numbers were about a quarter too high, and absorption near the edge was often only half the measured."}, "notes": ["If p, d or f levels of Tl form a band edge, spin–orbit coupling mixes them, which can brighten a weak or forbidden transition, though not one that parity forbids, and can shrink the spread between polarisations.", "The onsets share the error of HSE06's gap. In our tests on 56 compounds of Tl, Pb or Bi, HSE06 without spin–orbit coupling missed the measured gap by 0.5 eV on average, and was usually too wide.", "Coordinates of k are in the reciprocal axes of the conventional cell.", "The remaining notes are on the crystal's structure and ground state.", "The gap in r²SCAN+rVV10 is typically 20 to 30% too narrow, by our tests.", "With spin–orbit coupling a gap in r²SCAN+rVV10 is usually too narrow, so it needn't be nearer the real one than the gap without."], "caution": "Some of these results are doubtful; see the notes after them.", "values": {"refractive_index_at_long_wavelengths": 2.66, "electronic_permittivity": 7.06, "refractive_index_at_589_nm": 2.88, "refractive_index_at_589_nm_by_polarisation": {"along a": 2.91, "along b": 2.86, "along c": 2.86}, "birefringence_at_long_wavelengths": 0.044, "birefringence_at_589_nm": 0.05, "abbe_number": 9.0, "onset_of_direct_absorption_at_1_per_μm_eV": 2.84, "onset_above_band_gap_eV": 0.12, "onset_of_direct_absorption_at_10_per_μm_eV": 3.34, "direct_absorption_at_589_nm_per_μm": 0, "efficiency_of_an_ideal_solar_cell_0.5_μm_thick_by_direct_absorption_percent": 6.2}, "structure": {"cell": {"a": 4.083, "b": 14.371, "c": 10.844}, "sites": [["Tl", "4c", 0, 0.2516, 0.25], ["Y", "4a", 0, 0, 0], ["Zn", "4c", 0, 0.5397, 0.25], ["Se", "4c", 0, 0.9349, 0.25], ["Se", "8f", 0, 0.3687, 0.5618]], "relaxed_in": "r²SCAN+rVV10", "starting_structure": "a calculated one from the Alexandria database"}, "ground_state": {"method": "r²SCAN+rVV10", "program": "dft", "energy_above_hull_meV_per_atom": 31, "magnetic_order": "none"}, "notes_on_the_results": {"notes": ["Every transition is moved up by 0.38 eV, which makes the least direct gap 2.76 eV, as in HSE06. The band gap in HSE06 is 2.72 eV, and without phonons nothing is absorbed between the two.", "The transition across r²SCAN+rVV10's least direct gap, at a point near k = (0, 0.83, 0), is forbidden or nearly so: its Kane energy 2|p|²/m is under 0.01 eV. The first transition at that point whose mean Kane energy is 1 eV or more lies 0.17 eV higher.", "Some polarisation reaches 1 per μm at 2.80 eV, and at 3.13 eV all of them do, a spread of 0.33 eV. By axis, it is first reached at 3.13 eV along a, 2.80 eV along b and 2.97 eV along c.", "Up to 10 eV, the mean ε₂, smoothed by 0.1 eV, has a peak of 15 at 4.8 eV.", "Sunlight (AM1.5G) offers 3.8 mA/cm² above the band gap of 2.72 eV, of which a film 500 nm thick on a mirror, with no reflection at its front, absorbs 2.8. With only the radiative loss of a perfect absorber with that gap, a film's efficiency would be 6.2%.", "Spin–orbit coupling, which is left out, narrows the least direct gap by 0.12 eV, and may move the onsets by as much. The Abbe number would be lower, with the edge so near to blue light."]}, "run_times": {"this_property": ["HSE06 single point with band energies (12 atoms, 48 k-points, bands at 3 k-points): 48 s on 16 vCPUs (Intel Xeon).", "r²SCAN+rVV10 single point with independent-particle optics (12 atoms, 81 k-points, 152 bands, k·p interpolation between the k-points): 2.2 min on 4 vCPUs (Intel Xeon).", "r²SCAN+rVV10 single point with independent-particle optics (12 atoms, 81 k-points, 1 k-point for the optics, 32 empty bands): 63 s on 4 vCPUs (Intel Xeon).", "Together these used 26 vCPU-minutes."]}}